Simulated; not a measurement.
{"formula": "La2TiVN5", "space_group": "Cmc2_1", "property": "surface energy and band edges", "of": {"face": "(0 1 0)", "termination": "half a plane of N, with N at 0.60 Å beneath it as cut"}, "method": {"name": "r²SCAN on a slab, with HSE06 for the band edges that are marked so", "program": "dft", "known_error": "In our tests on ten faces, ionisation energies were on average 0.4 eV off in HSE06 and 0.8 in r²SCAN, and up to 1.1 and 1.7 too low (MgO), and seven faces' affinities 0.3 and 0.4 eV off on average, and up to 0.9 and 1.2; the surface energy is untested."}, "notes": ["The cut leaves half of one plane on each side, and a face that ends in a whole plane can have very different values.", "The cut breaks 20.2 La–N (2.52 to 3.23 Å) bonds per nm², for the two new faces together.", "The slab is bare and stoichiometric. A learned potential (PET-OMat) chose its cut and starting positions, from which r²SCAN relaxed it, with its middle held. A reconstruction may have been missed."], "structure": {"cell": {"a": 3.32, "b": 14.193, "c": 10.419}, "sites": [["La", "4a", 0, 0.1173, 0], ["La", "4a", 0, 0.1345, 0.358], ["Ti", "4a", 0, 0.21, 0.6479], ["V", "4a", 0, 0.4431, 0.2375], ["N", "4a", 0, 0.0399, 0.6583], ["N", "4a", 0, 0.2924, 0.0272], ["N", "4a", 0, 0.3231, 0.2909], ["N", "4a", 0, 0.3386, 0.6711], ["N", "4a", 0, 0.4979, 0.8839]], "relaxed_in": "r²SCAN", "starting_structure": "a calculated one from the Alexandria database", "slab": {"atoms": 54, "thickness_A": 21.3, "surface_cell": {"a": 3.32, "b": 10.42, "gamma": 90.0}}}, "values": {"surface_energy_J_per_m2": 1.18, "ionisation_energy_eV": 5.32, "electron_affinity_eV": 4.27, "ionisation_energy_hse06_eV": 5.7, "electron_affinity_hse06_eV": 4.11, "gap_at_face_eV": 1.04, "tensile_surface_stress_averaged_over_directions_N_per_m": 0.4, "outer_atoms_move_out_from_slab_middle_A": {"N": -0.26}}, "ground_state": {"method": "r²SCAN", "program": "dft", "energy_above_hull_meV_per_atom": 27, "magnetic_order": "none"}, "notes_on_the_results": {"notes": ["The remaining notes are on the crystal's structure and ground state.", "At its size, the gap in r²SCAN is typically 20 to 40% too narrow, by our tests, and can be under half the real one."]}, "run_times": {"this_property": ["The learned potential PET-OMat, first guess at the structure, which DFT may not use (18 atoms): 8 s on 4 vCPUs (Intel Xeon).", "The learned potential PET-OMat, screening and relaxations of candidate slabs, 4 runs (at most 128 atoms): from 57 s (1 face) to 6.1 min (13 faces) on 16 vCPUs, summing to 13 min.", "r²SCAN relaxation in a fixed cell, 4 runs (cell with vacuum): from 20 s (36 atoms, 10 k-points, 8 steps) to 7.3 min (198 atoms, 4 k-points, 9 steps) on 16 vCPUs, summing to 10 min.", "r²SCAN single point, 6 runs: from 27 s (18 atoms, 56 k-points) to 86 s (36 atoms, 14 k-points, cell with vacuum) on 4 vCPUs (Intel Xeon), summing to 4.0 min.", "r²SCAN single point, 14 runs: from 12 s (36 atoms, 40 k-points) to 4.4 min (54 atoms, 85 k-points, cell with vacuum) on 16 vCPUs, summing to 26 min.", "r²SCAN single point with band energies, 2 runs (cell with vacuum): 61 s (54 atoms, 14 k-points, bands at 23 k-points) and 12 min (198 atoms, 4 k-points, bands at 12 k-points) on 16 vCPUs (Intel Xeon).", "r²SCAN single point with band energies, 2 runs (18 atoms, bands at 1 k-point): 20 s (40 k-points) and 22 s (81 k-points) on 4 vCPUs (Intel Xeon).", "HSE06 single point with band energies (18 atoms, 81 k-points, bands at 2 k-points): 91 s on 16 vCPUs (Intel Xeon).", "HSE06 single point, 2 runs (cell with vacuum): 97 s (36 atoms, 8 k-points) and 3.8 min (126 atoms, 2 k-points) on 16 vCPUs (Intel Xeon).", "Together these used 19 vCPU-hours.", "These runs were for 5 cuts of its faces together."]}}